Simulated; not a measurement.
{"step": "Al(N(CH3)2)2Cl* → Al(N(CH3)2)Cl* + N(CH3)2*", "face": "IrAl(110)", "about": "Part of a network of reactions for the thermal atomic layer deposition of IrAl on itself. The slab was cut from the crystal at rev-vdW-DF2's lattice (a = 3.006 Å), and is 6.5 Å thick, with its lowest 50% of atoms held and Al and Ir outermost. In rev-vdW-DF2 it had the lowest surface energy, by only 1 to 3%, of 8 endings of 5 low-index faces that aren't polar, each in its smallest cell, at chemical potentials midway between those of the film's equilibria with its two neighbouring solids. In rev-vdW-DF2's tests of this slab with Cl, CO and an adatom, a finer k-mesh than the energies' moved an energy of adsorption by up to 0.04 eV (2.2%), a wider cell (where the site was the same) by 0.02 eV (1.0%), and more held layers by 0.08 eV (4.1%), where the percentages are of those energies' mean size.", "method": "Plane-wave PAW DFT in our DFT code. rev-vdW-DF2 made the structures and vibrations, from starts that learned potentials proposed, and r²SCAN+rVV10, optB88-vdW and RPBE are single points on those structures. optB88-vdW is close kin to rev-vdW-DF2, so their agreement shows little, and RPBE has no dispersion, so it binds large fragments too weakly. A star marks what is adsorbed. Each fragment is alone in its cell on a clean face, where a film that grows is crowded and rough. Energies are electronic, with no zero-point energy unless they say so. The slab is Al32Ir32, with its lowest 32 atoms held, in a cell of 1.02 nm² by 25 Å, with a dipole correction. Its k-mesh is 2×2 shifted for structures and 3×3 for energies, which are extrapolated from a Gaussian smearing of 0.2 eV. Each energy had a search for lower electronic states. rev-vdW-DF2's also tested for a magnet, and the other methods have spin only where it found one. Wavenumbers are with the slab held still, so by the reduced mass the stretch of a bond to one of its atoms is too low, by up to about half where that atom is much the lighter. Reactants and products are each at their lowest found, and apart, from runs that aren't among those timed here. Free molecules and solids were relaxed in rev-vdW-DF2 too, in cells and meshes of their own, and each method has one cutoff for them and the slab. Atoms count as bonded within 1.22 times the sum of their covalent radii plus 0.1 Å, and hollows of different stacking aren't told apart.", "search": "The learned potential PET-MAD began 18 scans and 40 guesses with the bonds half made, and refined the lowest, which it also tried at 24 other places. Another learned potential climbed from 32 copies of the lowest tops. DFT tried 2 of the lowest paths, and a lower one may exist. Moves between sites and conformers are taken to be faster than the step. One calculator jumped between all these structures, which is the likely cause of any warning on its trajectory's energy.", "known_errors": ["Against 15 barriers of small molecules on Ru, Rh, Ir and NiAl, derived from measurements (three are those of functionals that match molecular beams, one of them RPBE), the mean absolute error was 0.41 eV (46% of the mean size) in rev-vdW-DF2, 0.50 (55%) in r²SCAN+rVV10, 0.35 (39%) in optB88-vdW and 0.16 (18%) in RPBE. On average rev-vdW-DF2 put the 7 from the gas 0.56 eV (77%) too low, the 5 splittings on the surface 0.29 eV (31%) too low and the 3 recombinations 0.28 eV (22%) too high. In rev-vdW-DF2, 29 differences between them of over 0.2 eV (0.87 on average) were 58% off, and 86% had the right sign. So rev-vdW-DF2 missed our pass mark (0.2 eV and 25%, with differences under 50% off and 85% right in sign). RPBE met it. Trends between faces are barely tested. No measured case had a halogen, a precursor or a large ligand, or was on Mo or a silicide.", "In all 26 whole reactions that were checked against tabulated enthalpies (of metal halides, carbonyls and RuO₄), all four methods put the way from the gaseous precursor to the film too far uphill, by a mean 1.6 to 1.9 eV a molecule (47% to 57% of the mean size). Their spread doesn't show this error, and how it's shared among the steps is unknown.", "A random 162 steps were searched again on PET-MAD alone, about three times as hard and from another seed. In rev-vdW-DF2 its top was over 0.1 eV lower (about 14% of a typical barrier) in 24, and that much higher in 11. Only 10 of the lower ones were converged saddles that lead to the products, and those were at most 0.5 eV lower.", "As a test of the program alone, VASP made r²SCAN+rVV10 single points on the same structures for 1099 steps of smaller fragments without spin. Its barriers differed from our DFT code's by a mean 0.004 eV (0.6% of their mean size), and by at most 0.03."], "outcome": "The top is a saddle that was converged on DFT's forces, with a negative curvature along its mode. DFT relaxations from its two sides gave the structures before and after it. Those could stop at 0.05 eV/Å, so either may be a shelf and no true minimum.", "top_above_the_reactants_eV": {"rev-vdW-DF2": 0.84, "r²SCAN+rVV10": 0.87, "optB88-vdW": 0.88, "RPBE": 0.79, "range": "0.09 eV, 11% of their mean size (0.04 eV without RPBE)"}, "top_above_the_free_molecule_eV": {"rev-vdW-DF2": -2.14, "r²SCAN+rVV10": -2.32, "optB88-vdW": -2.26, "RPBE": -0.53, "range": "1.79 eV, 99% of their mean size (0.18 eV without RPBE)", "signs": "agree"}, "reaction_energy_eV": {"rev-vdW-DF2": 0.08, "r²SCAN+rVV10": -0.02, "optB88-vdW": 0.23, "RPBE": 0.08, "range": "0.25 eV, 244% of their mean size (0.25 eV without RPBE)", "signs": "too near zero to tell"}, "rates": {"about": "By transition-state theory, at kT/h over the highest in free energy of the top and the two sides, with no tunnelling, diffusion or count of equivalent paths. Where two fragments meet, a constant is per site, and is to be multiplied by both coverages. The adsorbate's atoms vibrate harmonically on a rigid slab, with imaginary modes and those under 50 cm⁻¹ raised to that, which understates the entropy of what is loosely bound.", "°C": [200, 300, 400], "forward": {"rev-vdW-DF2_zero_point_change_to_the_top_eV": -0.06, "rev-vdW-DF2_prefactor_over_the_top_at_300_°C_per_s": "2.2e+13", "log10_rate_constant_per_s": {"rev-vdW-DF2": [5.0, 6.5, 7.6], "r²SCAN+rVV10": [4.7, 6.3, 7.3], "optB88-vdW": [4.6, 6.1, 7.3], "RPBE": [5.5, 6.9, 7.9], "range": [0.9, 0.8, 0.6], "range_without_RPBE": [0.4, 0.4, 0.3]}}, "backward": {"rev-vdW-DF2_zero_point_change_to_the_top_eV": -0.02, "rev-vdW-DF2_prefactor_over_the_top_at_300_°C_per_s": "8.1e+12", "log10_rate_constant_per_s": {"rev-vdW-DF2": [5.0, 6.4, 7.4], "r²SCAN+rVV10": [3.6, 5.3, 6.4], "optB88-vdW": [6.2, 7.4, 8.2], "RPBE": [5.5, 6.8, 7.7], "range": [2.6, 2.1, 1.8], "range_without_RPBE": [2.6, 2.1, 1.8]}}, "from_the_gas": {"about": "Of an ideal gas that is trapped at every collision, and then either leaves or takes this step, on 15 sites a nm².", "collisions_per_site_and_s_at_10_Pa": [6600.0, 6000.0, 5500.0], "log10_chance_per_collision": {"rev-vdW-DF2": [0.0, 0.0, 0.0], "r²SCAN+rVV10": [0.0, 0.0, 0.0], "optB88-vdW": [0.0, 0.0, 0.0], "RPBE": [-1.2, -2.1, -2.6], "range": [1.2, 2.1, 2.6], "range_without_RPBE": [0.0, 0.0, 0.0]}}}, "in_rev-vdW-DF2": {"apart": {"Al(N(CH3)2)2Cl*": "Al to 2 Al and 1 Ir; N to 1 Al (×2)", "Al(N(CH3)2)Cl*": "Al to 2 Al and 2 Ir; N to 1 Al", "N(CH3)2*": "N to 1 Al and 1 Ir"}, "along_the_path": {"before": {"eV_against_the_top_on_the_structures_mesh": -0.86, "parting_Al1–N6_Å": 1.99, "bonded": "Al to 2 Al and 1 Ir; N to 1 Al (×2)"}, "top": {"eV_against_the_top_on_the_structures_mesh": 0.0, "parting_Al1–N6_Å": 3.03, "bonded": "Al to 2 Al and 1 Ir; N to 1 Al (×2)"}, "after": {"eV_against_the_top_on_the_structures_mesh": -0.6, "parting_Al1–N6_Å": 3.58, "bonded": "Al to 2 Al and 2 Ir; N to 1 Al and 1 Ir; N to 1 Al"}}, "at_the_top": {"bonds_to_the_slab_Å": {"Al1–Ir(s)": [2.37], "Al1–Al(s)": [2.86, 3.07], "N6–Al(s)": [1.9], "N15–Al(s)": [2.06]}, "own_bonds_Å": {"C2–N6": 1.46, "N6–C7": 1.46, "Al1–N15": 1.94, "C11–N15": 1.48, "N15–C16": 1.48, "Al1–Cl20": 2.14}, "bader_charge_e": -0.19, "bader_charges_e": {"Al1": 2.13, "C2": 0.31, "N6": -1.29, "C7": 0.32, "C11": 0.28, "N15": -1.49, "C16": 0.28, "Cl20": -0.81}, "work_function_eV": {"clean": 5.22, "with_it": 4.62}, "d_band_centre_of_the_bonded_atoms_when_clean_eV": -1.69, "largest_move_of_a_slab_atom_Å": 0.41, "wavenumbers_cm-1": "143i 47 66 75 88 110 115 139 177 186 206 221 237 244 252 256 271 286 315 350 451 482 519 537 881 915 1018 1022 1060 1076 1088 1104 1125 1141 1206 1208 1375 1381 1394 1398 1409 1417 1423 1427 1434 1441 1450 1452 2857 2862 2894 2904 2905 2918 2940 2953 2960 2974 2981 2983", "structure_Å": "Al1 0.00 0.00 2.13; C2 2.63 -2.59 2.89; H3 3.39 -2.06 2.28; H4 3.03 -3.58 3.15; H5 2.48 -2.02 3.83; N6 1.37 -2.70 2.15; C7 0.38 -3.40 2.96; H8 -0.57 -3.50 2.42; H9 0.18 -2.85 3.90; H10 0.73 -4.41 3.24; C11 -2.58 -0.98 3.09; H12 -2.27 -1.04 4.15; H13 -3.67 -0.86 3.05; H14 -2.32 -1.92 2.58; N15 -1.91 0.16 2.43; C16 -2.26 1.40 3.16; H17 -1.77 2.28 2.71; H18 -1.95 1.33 4.22; H19 -3.35 1.57 3.12; Cl20 0.96 0.29 4.02; Al(s) -2.26 0.30 0.40; Al(s) 1.24 -2.16 0.33; Ir(s) 0.40 0.30 -0.18"}}, "notes": ["No barrier was sought between the gas and its adsorbed state."], "run_times": ["a search for a fragment's poses with the learned potential PET-MAD (84 atoms): 571 s on 16 vCPUs (AMD EPYC).", "a search for a step's saddles with the learned potential PET-MAD (84 atoms): 458 s on 16 vCPUs (Intel Xeon).", "rev-vdW-DF2 search for a saddle and its ends in our DFT code, with the learned potential PET-MAD choosing the steps (84 atoms): 681 s on 16 vCPUs (AMD EPYC).", "rev-vdW-DF2 relaxation of a slab in our DFT code (64 atoms): 18 s on 16 vCPUs (AMD EPYC).", "rev-vdW-DF2 single point on a slab in our DFT code, with a search for lower electronic states, 3 runs (64 to 84 atoms): 13 to 283 s each on 16 vCPUs (AMD EPYC, Intel Xeon).", "r²SCAN+rVV10 single point on a slab in our DFT code, with a search for lower electronic states, 2 runs (64 to 84 atoms): 79 to 173 s each on 16 vCPUs (AMD EPYC, Intel Xeon).", "optB88-vdW single point on a slab in our DFT code, with a search for lower electronic states, 2 runs (64 to 84 atoms): 30 to 114 s each on 16 vCPUs (AMD EPYC, Intel Xeon).", "RPBE single point on a slab in our DFT code, with a search for lower electronic states, 2 runs (64 to 84 atoms): 19 to 49 s each on 16 vCPUs (AMD EPYC, Intel Xeon).", "searches for saddles and their ends with a learned potential, and not DFT (84 atoms): 23 s on one shared H100.", "rev-vdW-DF2 force constants of an adsorbate by finite differences in our DFT code, 4 runs (84 atoms): 295 to 584 s each on 16 vCPUs (AMD EPYC, Intel Xeon)."]}